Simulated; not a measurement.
{"formula": "LaNiGa2", "space_group": "Cmmm", "property": "electron–phonon coupling and superconductivity", "method": {"name": "An attempt at harmonic phonons and their coupling to the electrons by linear response in r²SCAN, without spin–orbit coupling, and then at the isotropic Eliashberg equations, with an assumed μ* of 0.13, the conventional value (arXiv:cond-mat/9604124), which we take at the phonons' root mean square energy", "program": "dft", "known_error": "In our tests, several metals that have been made had an imaginary phonon in PBEsol, and of the 48 that didn't, three had one in r²SCAN."}, "notes": ["The DFT code relaxed the crystal again in r²SCAN, where its volume is the same. Linear response gave its harmonic phonons and their coupling to the electrons, on a mesh that stands for a supercell 13 Å wide. The electrons' smearing of 0.4 eV, with which the phonons were calculated, can hide a weak charge-density wave. For the sums over the Fermi surface, the phonons and their coupling were interpolated onto a much denser mesh.", "Spin fluctuations are left out, and if they are strong here they would lower the transition, or remove it.", "In our test, V and two compounds of Ni got three to five times their measured transitions, and other crystals that are rich in V, Cr or Ni may too."], "caution": "Some of these results are doubtful; see the notes after them.", "values": {"electron_phonon_coupling_lambda": null, "superconducting_temperature_K": null}, "structure": {"cell": {"a": 4.234, "b": 17.572, "c": 4.246}, "sites": [["La", "4i", 0, 0.3588, 0], ["Ni", "4j", 0, 0.0712, 0.5], ["Ga", "2a", 0, 0, 0], ["Ga", "2c", 0.5, 0, 0.5], ["Ga", "4j", 0, 0.2093, 0.5]], "relaxed_in": "r²SCAN", "starting_structure": "a calculated one from the Materials Project"}, "ground_state": {"method": "r²SCAN", "program": "dft", "energy_above_hull_meV_per_atom": 0, "magnetic_order": "none"}, "notes_on_the_results": {"notes": ["No value is given. In r²SCAN it has an imaginary harmonic phonon, of 2.8i meV at q = (0.5, 0.5, 0.5) in the reciprocal axes of the cell that is given. The crystal may distort, or be held by its atoms' own motion, or the functional may be wrong. A mode this small can also come from too few k-points. In that phonon, Ga has 79% of the atoms' mean square displacement and La 21%. That displacement is 41% along a, 38% along c and 21% along b. Of the mean square motion between Ga and its nearest neighbours (Ni and Ga), nearly all is across the bonds. The run stops at the first phonon past about 2.5i meV, so any that it hadn't reached may be more strongly imaginary. There were 2 runs, in which the phonons' mesh, the k-points and the Fermi surface's mesh stood for supercells of the following widths. At 13, 38 and 102 Å, some phonons came out imaginary between the calculated wavevectors, and λ was 0.94. At 18, 36 and 108 Å, a calculated phonon was imaginary, at 2.8i meV. The last run that gave numbers is the one at 13, 38 and 102 Å.", "The run's numbers follow all the same. They may be far off.", "Coupling: λ = 0.94, with 0.62 states per eV per atom at r²SCAN's Fermi level. The phonons that couple have a logarithmic mean of 7.4 meV and a root mean square of 11.4 meV, so λ⟨ω²⟩ = 123 meV². That product goes inversely as the mass of the atoms that move, so it weighs light atoms most, and compares the strength of scattering only between crystals of like masses. The highest phonon is 34.2 meV.", "Phonons under 8.2 meV give half of λ. By wavevector, the 29% of the zone that couples most strongly gives half. The three lowest of the 24 branches give 56%. By the atoms that move, La gives 0.35, Ni gives 0.10 and Ga gives 0.49.", "Transition: the isotropic Eliashberg equations give 4.2 K with an assumed repulsion of μ* = 0.13 at the phonons' root mean square energy, 5.2 K with 0.10 and 3.3 K with 0.16. McMillan's formula gives 4.5 K, and Allen and Dynes's 4.8 K.", "The anisotropic equations, which let the gap vary over the Fermi surface as it can in a clean crystal, and follow the density of states away from the Fermi level, give 5.2 K. At a quarter of that temperature, the middle 90% of the states at the Fermi level have gaps of 0.43 to 1.19 meV, a spread of 104% of their mean.", "The coupling makes the electrons 1 + λ = 1.94 times as heavy, and with that their heat capacity over the temperature is γ = 11.38 mJ/(mol K²) per formula unit. The bands alone give a plasma energy of E = 4.0 eV and a Fermi speed of v = 0.44 × 10⁶ m/s, in the mean over directions. Without defects, the London penetration depth is then ħc√(1 + λ)/E = 69 nm. Mitrović's fit gives a superconducting gap of Δ = 0.679 meV for the isotropic transition, and so a coherence length of ħv/(πΔ(1 + λ)) = 70 nm.", "With an eighth of the points on the mesh for the Fermi surface, λ comes out 4% higher, and the transition 0.3 K higher. The full mesh's density of states is within 3% of the converged one. These numbers are from the run at 13, 38 and 102 Å. The phonons were calculated directly at none of the wavevectors that would double the primitive cell, so an instability there could be missed. The usual correction of the interpolated phonons, from the Fermi surface's mesh, couldn't be had, so they are interpolated plainly, which can put λ a fifth or more off."]}, "run_times": {"this_property": ["r²SCAN single point, 2 runs (8 atoms): 10 s (72 k-points) and 28 s (540 k-points) on 4 vCPUs (AMD EPYC).", "r²SCAN relaxation (8 atoms, 280 k-points, 3 steps): 13 s on 16 vCPUs (AMD EPYC).", "r²SCAN DFPT electron–phonon coupling with its ground state, Boltzmann resistivity and Eliashberg equations (8 atoms, 405 k-points, 15-point q-mesh, 7,680-point fine k- and q-mesh): 2.5 h on 60 vCPUs (AMD EPYC).", "r²SCAN DFPT electron–phonon coupling with its ground state, Boltzmann resistivity and Eliashberg equations, stopped early after an imaginary phonon (8 atoms, 288 k-points, 36-point q-mesh): 88 min on 60 vCPUs (AMD EPYC).", "Together these used 240 vCPU-hours."]}}